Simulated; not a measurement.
{"formula": "BaMn2As2", "space_group": "I4/mmm", "property": "sound speeds, the Debye temperature, and rough estimates of the thermal conductivity", "method": {"name": "Christoffel's equation for sound, starting from the crystal as relaxed in RPBE", "program": "dft", "run_in": "RPBE", "by_quantity": ["Debye temperature, longitudinal speed of sound, transverse speed of sound: RPBE, from the elastic constants"], "in_general": "The elastic constants, from strained cells in the ground state's own method, give the speeds and the Debye temperature. Cahill's model gives the conductivity of a glass, and Slack's formula a rough one for the crystal, with no scattering calculated and the anharmonicity guessed from Poisson's ratio. In our test on 51 measured crystals, with r²SCAN's elastic constants, Slack's was typically off by a factor of 2.6, either way. The ground state's own program gives the stresses. Our own scripts fit the elastic constants to them, and apply the published formulas."}, "structure": {"cell": {"a": 4.172, "c": 13.545}, "sites": [["Ba", "2a", 0, 0, 0], ["Mn", "4d", 0, 0.5, 0.25], ["As", "4e", 0, 0, 0.3579]], "relaxed_in": "RPBE", "starting_structure": "a calculated one from the Materials Project"}, "values": {"longitudinal_sound_speed_of_a_polycrystal_in_km/s": 3.73, "shear_sound_speed_of_a_polycrystal_in_km/s": 2.16, "Debye_mean_of_the_sound_speeds_in_km/s": 2.38, "highest_sound_speed_in_any_direction_in_km/s": 4.13, "lowest_sound_speed_in_any_direction_in_km/s": 1.94, "acoustic_impedance_of_a_polycrystal_in_MRayl": 20.8, "Debye_temperature_from_the_elastic_constants_in_K": 247, "least_lattice_thermal_conductivity_at_300_K_by_Cahill's_model_in_W/(m_K)": 0.52, "lattice_thermal_conductivity_at_300_K_by_Slack's_formula_in_W/(m_K)": 5.7}, "notes_on_the_results": {"notes": ["Sound, from the elastic constants by the DFT code's RPBE: in a polycrystal 3.73 km/s lengthwise and 2.16 in shear, from a bulk modulus of 42.8 GPa, a shear modulus of 26.2 GPa and a density of 5.59 g/cm³. Its acoustic impedance is 20.8 MRayl.", "The three waves' speeds in km/s are 4.13, 2.24 and 1.94 along a; 3.50, 1.94 and 1.94 along c. Over all directions they range from 1.94 to 4.13.", "Debye temperature: 247 K, from a mean speed of 2.38 km/s, which is over the single crystal's directions and weights the slowest waves most.", "Cahill's model gives 0.52 W/(m K) at 300 K for the conductivity that its lattice would have as a glass, which is roughly the least that it could have.", "Slack's formula gives 5.7 W/(m K) at 300 K, for 5 atoms in the primitive cell and a Grüneisen parameter of 1.48, which is only guessed from Poisson's ratio, 0.25. No scattering of phonons was calculated."]}, "run_times": {"this_calculation": ["RPBE relaxation in a fixed cell for the elastic constants, 5 runs (5 atoms, 16×16×16 k-mesh, spin-polarised): from 31 s (1 step) to 9.5 min (5 steps) on 16 vCPUs, summing to 25 min."]}}